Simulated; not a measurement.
{"formula": "Y2Au2In3", "space_group": "C2/m", "property": "relaxed structure and formation energy", "method": {"name": "r²SCAN", "program": "our DFT code", "known_error": "On alloys and other crystals with few anions or none in our tests, it missed measured formation enthalpies by 0.05 eV per atom and volumes by 1.5% on average. Its competing phases and elements may have used any of our builds. Put on one zero, their energies agreed within 0.13 meV per atom in nine of ten, but about one magnetic run in fifty ended in another state."}, "notes": ["A learned potential took the relaxation's first steps, and DFT finished it. No distortion of lower symmetry was looked for, except any that an order of spins or orbitals brings, so the crystal may be unstable against one.", "The values with spin–orbit coupling rest on a further run, with no atom moved. All the others leave it out. In our tests on six compounds, our DFT code and VASP differed by 0.01 eV per atom on average in the coupling's effect on the formation energy.", "The hull is built from a list of measured and predicted phases of these elements, in the same method. Most of those were relaxed by a learned potential and then loosely by DFT, which in a few left the potential's cell as it was.", "In our tests the cohesive energies of 22 transition metals missed by 0.4 eV per atom on average, and a compound carries its elements' errors in proportion.", "The states at the Fermi level are averaged over about 0.1 eV.", "A label such as In1 counts that element's sites, in the structure's order.", "The formation energy is relative to hcp Y (ferromagnetic in r²SCAN, unlike the real metal; the moments lower that metal by about 40 meV per Y atom), fcc Au and tetragonal In.", "Our list of phases has no other structure of this formula, so none was compared."], "values": {"formation_energy_eV_per_atom": -0.685, "energy_above_hull_meV_per_atom": 75, "cohesive_energy_eV_per_atom": 3.87, "band_gap_eV": 0.0, "states_at_fermi_level_per_eV_per_atom": 0.41, "unenhanced_sommerfeld_coefficient_mJ_per_K2_per_mol_of_atoms": 0.97, "density_g_per_cm3": 9.35, "volume_Å3_per_atom": 23.25, "magnetic_order": "none", "formation_energy_with_spin_orbit_eV_per_atom": -0.704, "band_gap_with_spin_orbit_eV": 0.0, "states_at_fermi_level_with_spin_orbit_per_eV_per_atom": 0.4, "dimensions_of_bonding": 3, "is_polar": false, "nearest_neighbours_Å": {"Au–In": 2.79, "Y–Au": 3.04}, "neighbours": {"Y": "4 Au (2 at 3.04, 1 at 3.07 and 1 at 3.34 Å), 8 In at 3.35 to 3.65 Å and 2 Y at 3.74 Å", "Au": "5 In (1 at 2.79, 2 at 2.88 and 2 at 2.92 Å) and 4 Y (2 at 3.04, 1 at 3.07 and 1 at 3.34 Å)", "In1": "4 Au at 2.88 Å, 2 In at 2.97 Å and 6 Y (4 at 3.40 and 2 at 3.55 Å)", "In2": "3 Au (1 at 2.79 and 2 at 2.92 Å), 2 In at 2.94 and 2.97 Å and 5 Y (2 at 3.35, 2 at 3.43 and 1 at 3.65 Å) [2 more In at 3.54 Å]"}, "shortest_distances_of_other_pairs_Å": {"Au–Au": 3.73}, "lowest_mixture_of_other_formulas": [{"formula": "YAuIn", "space_group": "P-62m", "share_of_atoms": 0.75, "formation_energy_eV_per_atom": -0.868, "structure_is_from": "the Materials Project"}, {"formula": "YIn3", "space_group": "Pm-3m", "share_of_atoms": 0.143, "formation_energy_eV_per_atom": -0.528, "structure_is_from": "the Materials Project"}, {"formula": "AuIn2", "space_group": "Fm-3m", "share_of_atoms": 0.107, "formation_energy_eV_per_atom": -0.312, "structure_is_from": "the Materials Project"}], "energy_above_that_mixture_meV_per_atom": 75}, "structure": {"cell": {"a": 10.883, "b": 4.379, "c": 7.423, "beta": 113.08}, "sites": [["Y", "4i", 0.3544, 0, 0.2075], ["Au", "4i", 0.3366, 0, 0.7848], ["In", "2a", 0, 0, 0], ["In", "4i", 0.1114, 0, 0.4351]], "relaxed_in": "r²SCAN", "before_relaxation": {"source": "a calculated one from the Alexandria database", "space_group": "C2/m", "cell": {"a": 10.918, "b": 4.425, "c": 7.483, "beta": 112.85}, "sites": [["Y", "4i", 0.3543, 0, 0.2082], ["Au", "4i", 0.3368, 0, 0.7879], ["In", "2a", 0, 0, 0], ["In", "4i", 0.1117, 0, 0.436]]}}, "notes_on_the_results": {"notes": ["No lower state came from starting with parallel or opposed spins."]}, "run_times": {"relaxation_and_ground_state": ["The learned potential PET-MAD, first guess at the structure, which DFT may not use (7 atoms): 16 s on 4 vCPUs (AMD EPYC).", "Our DFT code, r²SCAN single point, 9 runs (7 atoms): from 10 s (60 k-points, spin-polarised) to 24 s (240 k-points, spin-polarised, light settings) on 4 vCPUs (AMD EPYC), summing to 2.5 min.", "Our DFT code, r²SCAN single point, 4 runs (14 atoms, 120 k-points, spin-polarised, light settings): 11 to 23 s each on 16 vCPUs (AMD EPYC), summing to 60 s.", "Our DFT code, r²SCAN relaxation, 2 runs (7 atoms): 9 s (240 k-points, 6 steps) and 18 s (525 k-points, 4 steps) on 16 vCPUs.", "Our DFT code, r²SCAN single point with band energies (7 atoms, 288 k-points, bands at 386 k-points): 20 s on 16 vCPUs (Intel Xeon).", "Our DFT code, r²SCAN single point with density of states (7 atoms, 108 k-points, 864-point k-mesh for the density of states): 7 s on 16 vCPUs (AMD EPYC).", "Our DFT code, r²SCAN+SOC single point with density of states (7 atoms, 108 k-points, 864-point k-mesh for the density of states): 23 s on 16 vCPUs (AMD EPYC).", "Together these used 48 vCPU-minutes."]}}